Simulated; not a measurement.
{"material": "amorphous Co₄₉Fe₂₄Zr₁₅Si₁₂", "nominal_atomic_percent": {"Co": 49.0, "Fe": 24.0, "Si": 12.0, "Zr": 15.0}, "how_its_cells_were_made": "The learned potential PET-OMat-S 1.0 cooled 4 melts of about 100 atoms (starting temperature 2000 to 2200 K) at 22 to 24 K/ps, with its pressure corrected to DFT's, to 45% of their starting temperature, and then to 300 K in a few ps. VASP, in r²SCAN at one k-point, with collinear spin from a ferromagnetic start, then relaxed each glass's atoms and volume at 0 K. So fast a quench leaves more disorder than a real glass has, and the composition may really crystallise or unmix.", "cell": "Number 4 of 4. One cell's values scatter about the glass's.", "atoms_in_the_cell": {"Co": 50, "Fe": 24, "Si": 12, "Zr": 15}, "structure": {"method": "A learned potential's quench, relaxed in r²SCAN by VASP.", "cubic_cell_side_angstrom": 10.933, "positions_angstrom": {"Co": [[6.36, 7.19, 2.65], [2.83, 9.12, 7.15], [0.93, 9.56, 5.92], [4.45, 7.81, 0.92], [1.19, 4.73, 5.12], [10.33, 1.61, 3.61], [9.76, 6.04, 8.67], [1.62, 6.97, 6.01], [1.55, 1.64, 8.62], [9.82, 10.38, 7.4], [5.08, 9.84, 6.88], [9.04, 9.13, 0.34], [6.09, 4.12, 10.71], [5.82, 0.9, 10.88], [9.85, 10.73, 2.09], [0.41, 2.93, 1.52], [1.73, 4.64, 2.85], [3.65, 1.06, 3.51], [2.3, 4.41, 0.41], [10.55, 7.04, 10.59], [4.04, 7.57, 5.95], [4.28, 2.87, 0.05], [8.18, 7.08, 1.1], [1.68, 10.89, 4.12], [7.79, 2.11, 10.53], [3.22, 4.9, 6.39], [2.65, 9.65, 1.87], [9.46, 3.91, 7.34], [10.35, 3.25, 5.35], [10.1, 5.96, 5.97], [6.42, 7.77, 7.27], [7.11, 3.53, 6.99], [4.45, 9.85, 10.82], [9.91, 10.55, 4.68], [5.81, 2.53, 8.94], [10.03, 8.26, 5.36], [3.68, 0.81, 1.03], [0.42, 9.34, 0.81], [6.21, 2.81, 4.83], [7.9, 0.67, 3.55], [8.31, 4.58, 5.2], [0.48, 7.87, 7.78], [9.12, 2.04, 1.57], [2.21, 8.37, 4.24], [9.03, 6.35, 3.46], [8.19, 1.74, 8.28], [0.88, 5.36, 7.59], [0.45, 1.03, 5.89], [8.61, 1.74, 5.81], [1.95, 10.81, 10.62]], "Fe": [[2.94, 2.76, 2.06], [5.89, 8.55, 4.81], [7.72, 0.09, 1.06], [3.87, 6.03, 10.36], [5.67, 5.45, 8.54], [5.75, 0.47, 4.69], [7.12, 5.0, 3.05], [4.22, 7.77, 3.32], [7.86, 7.21, 5.27], [0.43, 6.64, 3.89], [6.2, 6.33, 0.19], [0.35, 9.19, 3.18], [8.93, 8.02, 7.48], [10.27, 4.3, 3.31], [5.14, 8.03, 9.27], [1.19, 3.21, 6.91], [3.81, 3.5, 4.38], [1.13, 10.4, 8.19], [7.78, 7.27, 9.53], [6.09, 1.19, 7.02], [3.18, 6.63, 7.99], [1.21, 0.72, 1.89], [6.66, 8.76, 0.46], [7.83, 5.78, 7.3]], "Si": [[7.88, 4.13, 9.15], [0.25, 5.18, 1.09], [1.9, 2.16, 10.81], [1.47, 5.91, 9.78], [3.83, 9.86, 4.8], [10.29, 7.46, 1.83], [8.3, 2.94, 3.61], [10.19, 9.04, 9.35], [4.88, 3.34, 6.77], [1.48, 2.5, 4.01], [10.35, 1.7, 7.74], [3.02, 6.01, 4.28]], "Zr": [[8.25, 8.97, 3.1], [4.49, 5.12, 2.07], [3.11, 1.22, 6.17], [2.06, 7.08, 1.66], [3.97, 0.44, 8.93], [10.74, 3.68, 9.66], [2.3, 8.51, 9.82], [6.0, 2.29, 2.13], [5.35, 10.09, 2.4], [3.11, 3.79, 8.84], [7.7, 10.02, 6.02], [8.54, 4.56, 0.9], [7.29, 10.29, 9.15], [10.24, 0.67, 10.41], [5.68, 5.62, 5.33]]}}, "density": {"method": "The volume that VASP's r²SCAN gave after the learned potential's quench.", "known_error": "Against 31 measured amorphous metals it was 3% high on average, and its root-mean-square error in a change was 9%.", "g_per_cm3": 7.61}}